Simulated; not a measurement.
{"case": "F as an interstitial at the interface of SiO₂ on Si(001), model with a dimer", "method": "The results below are calculated by density functional theory, and not measured. Each follows the name of its functional. The learned potential PET-MAD relaxed 332 starting structures. From its lowest, the roomiest holes, forms found in other regions and displacements of the best, r²SCAN in our DFT code (PAW, 500 eV, Gaussian smearing of 0.1 eV) relaxed 47 to 0.02 eV/Å on a shifted 3×3 k-mesh, and gave the listed sites' values on 6×6. The slab has a dipole correction. Its two ends are held, at the distance that PET-MAD's relaxation or else the clean cell gave, unless r²SCAN's stress across it was over 0.3 GPa and so reset that. HSE06, also in our DFT code, ran on the whole cell at r²SCAN's structures. Its value is its difference from r²SCAN on 3×3, added to r²SCAN's. Taking that on 2×2 instead moves the energies and shifts that are given by up to 0.01 eV. For the lower density, only each region's lowest site, and any undistorted rival of a distorted one, were relaxed again by r²SCAN in a wider cell, with spin where they had it and values on 3×3. The meshes leave a change of under about 0.03 eV between the densities unresolved. A site has spin only where a moment is given, but HSE06 also allows it on the others that have no wide gap. Nothing has spin–orbit coupling.", "check_against_measurements": "This method failed its check against measurements: at Si/SiO₂, r²SCAN missed six segregation energies from silicon's interior by 0.46 eV (root mean square), binding all five donors and acceptors 0.4 to 0.5 eV too weakly, and HSE06 did no better. Four energies that involve the oxide's interior put the dopant 2.5 to 4.6 eV too high there, and five potential steps missed measured changes in the band offset, mostly at unknown densities of dopant, by 1.06 eV, against 0.64 eV for guessing no change. No measurement tested the offsets themselves, which site is lowest, or any interface but SiO₂ on Si and on SiC.", "numerical_checks": "In 13 cases at insulators, r²SCAN single points in VASP came within 0.06 eV of our DFT code's for one segregation energy each and any shift, and a finer k-mesh moved those by up to 0.03 eV. A longer search found one lower site for that energy, of N by 0.18 eV, and a form of Se in Si that only a dense sheet can take.", "limits": "This is one ordered interface at 0 K, with one dopant atom in each cell. It has no steps, dislocations, vacancies, clusters or second phases, which can dominate a real sample, and nothing tests whether so much of the dopant would dissolve.", "interface": "Calculated figures here are r²SCAN's, unless another method is named. The slab has 29 Å of Si(001), at r²SCAN's lattice constant (a = 5.444 Å), under 14 Å of SiO₂. The oxide is one small network of SiO₄ tetrahedra, of about 2.2 g/cm³ on average, which stands in for the glass but repeats with the cell. The middle of its widest cage is about 2.9 Å from the nearest atom. No bond dangles, and hydrogen closes both outer faces. The cell has four Si atoms that bond both to O and to the semiconductor, with which they are counted. They lie in one plane, and of them two have one O neighbour and two have two O neighbours. One O atom bridges two of them. Two of them form a dimer. It is from 288 networks that were annealed by switching bonds under a model of springs. Of the denser ones with this bonding, the learned potential PET-MAD picked and annealed four of low energy, and r²SCAN's energies chose among those. A real interface has many local structures, and this is only one. It was relaxed in r²SCAN with its top free, and its outer atoms at both ends are held from then on. Two dozen coolings of 3 ps with PET-MAD, which began at 700 to 1900 K, all returned to it.", "definitions": "The segregation energy is that of the cell with F on the lowest site found at the interface, less that with it on the lowest found in one side's interior, both as an interstitial. It is negative where the dopant prefers the interface, which reaches from about 3.9 Å under the boundary to 4.0 Å over it. The boundary is the height at which Si, below, meets SiO₂. The energies in sites count from that lowest site at the interface. Every cell is neutral and has one dopant, so in an interior too the dopants form a sheet. Its carriers can pass to the other side, 1 to 2 nm away, so that reference isn't a bulk crystal's at a set Fermi level. The shift, or potential step, is the rise that the dopant gives to the bands of SiO₂ against those of Si, from the electrostatic potential at each side's deep atoms. F was also tried in place of O or Si, with DFT only where the potential put that near the lowest. Sites that replace different atoms are compared at the chemical potentials that the crystals Si and SiO₂ set, which is the oxygen-poor limit, with silica or germania in the quartz form.", "warnings": ["Some of these results are doubtful; see the notes after them."], "dopant_density_in_1e14_per_cm2": 1.69, "segregation_energy_eV": {"from the interior of Si": {"r2SCAN": -1.96, "HSE06": -1.96}, "from the interior of SiO₂": {"r2SCAN": null, "HSE06": null}}, "potential_step_eV": {"r2SCAN": -0.12, "HSE06": -0.12}, "lowest_site_at_the_interface": {"relaxed_in": "r2SCAN", "place": "the interface", "sort": "as an interstitial", "height_over_the_boundary_A": 0.1, "neighbours": "1 Si at 1.60 Å", "largest_move_of_another_atom_A": 1.0, "moment_muB": {"r2SCAN": 1.0}}, "partition_energy_eV": {"inside SiO₂ less inside Si": {"r2SCAN": null, "HSE06": null}}, "at_a_lower_density_in_r2SCAN": {"dopant_density_in_1e14_per_cm2": 0.84, "segregation_energy_eV": {"from the interior of Si": -1.71, "from the interior of SiO₂": null}, "potential_step_eV": -0.05, "neighbours_at_the_interface": "1 Si at 1.60 Å"}, "over_all_sorts_of_site_in_r2SCAN": {"lowest_sort": {"at the interface": "in place of O", "inside Si": "as an interstitial"}, "segregation_energy_eV": {"from the interior of Si": -1.96}, "potential_step_eV": -0.39}, "sites": [{"relaxed_in": "r2SCAN", "place": "the interior of Si", "sort": "as an interstitial", "height_over_the_boundary_A": -13.8, "neighbours": "2 Si at 1.75 to 1.78 Å", "counts_as_the_interface": false, "energy_eV": {"r2SCAN": 1.96, "HSE06": 1.96}}, {"relaxed_in": "r2SCAN", "place": "the interface", "sort": "as an interstitial", "height_over_the_boundary_A": -0.4, "neighbours": "1 Si at 1.62 Å", "largest_move_of_another_atom_A": 0.8, "moment_muB": {"r2SCAN": 1.0}, "counts_as_the_interface": true, "energy_eV": {"r2SCAN": 0.82}, "potential_step_eV": {"r2SCAN": -0.19}}, {"relaxed_in": "r2SCAN", "place": "the interface", "sort": "as an interstitial", "height_over_the_boundary_A": -0.3, "neighbours": "1 Si at 1.61 Å", "largest_move_of_another_atom_A": 1.0, "moment_muB": {"r2SCAN": 1.0}, "counts_as_the_interface": true, "energy_eV": {"r2SCAN": 0.39}, "potential_step_eV": {"r2SCAN": -0.15}}, {"relaxed_in": "r2SCAN", "place": "the interface", "sort": "as an interstitial", "height_over_the_boundary_A": 0.1, "neighbours": "1 Si at 1.60 Å", "largest_move_of_another_atom_A": 1.0, "moment_muB": {"r2SCAN": 1.0}, "counts_as_the_interface": true, "energy_eV": {"r2SCAN": 0.0, "HSE06": 0.0}, "potential_step_eV": {"r2SCAN": -0.12, "HSE06": -0.12}}, {"relaxed_in": "r2SCAN", "place": "the interface", "sort": "as an interstitial", "height_over_the_boundary_A": 1.1, "neighbours": "1 Si at 1.61 Å", "largest_move_of_another_atom_A": 0.8, "moment_muB": {"r2SCAN": 0.4}, "counts_as_the_interface": true, "energy_eV": {"r2SCAN": 0.41}, "potential_step_eV": {"r2SCAN": 0.2}}, {"relaxed_in": "r2SCAN", "place": "the interface", "sort": "in place of O", "height_over_the_boundary_A": 1.2, "neighbours": "1 Si at 1.59 Å", "replaces_atom": 141, "moved_off_that_site_A": 0.9, "moment_muB": {"r2SCAN": 1.0}, "counts_as_the_interface": true, "energy_eV": {"r2SCAN": 0.0, "HSE06": -0.1}, "potential_step_eV": {"r2SCAN": -0.39, "HSE06": -0.41}}, {"relaxed_in": "r2SCAN", "place": "the interior of SiO₂", "sort": "as an interstitial", "height_over_the_boundary_A": 6.7, "neighbours": "1 Si at 1.66 Å", "moment_muB": {"r2SCAN": 0.4}, "counts_as_the_interface": false, "energy_eV": {"r2SCAN": 3.05}, "raises_the_upper_ends_levels_against_the_lowers_by_eV": {"r2SCAN": 2.93}}, {"relaxed_in": "r2SCAN", "place": "the interior of SiO₂", "sort": "in place of O", "height_over_the_boundary_A": 6.8, "neighbours": "2 Si at 1.76 to 1.78 Å", "replaces_atom": 130, "counts_as_the_interface": false, "energy_eV": {"r2SCAN": 2.43}, "raises_the_upper_ends_levels_against_the_lowers_by_eV": {"r2SCAN": -2.84}}, {"relaxed_in": "r2SCAN", "place": "the interior of SiO₂", "sort": "as an interstitial", "height_over_the_boundary_A": 7.5, "neighbours": "1 Si at 1.68 Å", "moment_muB": {"r2SCAN": 0.6}, "counts_as_the_interface": false, "energy_eV": {"r2SCAN": 3.08}, "raises_the_upper_ends_levels_against_the_lowers_by_eV": {"r2SCAN": 2.85}}], "change_in_an_electrons_potential_energy": {"about": "In r²SCAN, with the dopant on that lowest site: the median over the other atoms in slices of 4 Å, against the deep atoms of Si.", "height_over_the_boundary_A": [-29, -26, -22, -18, -14, -10, -6, -2, 2, 6, 10, 13], "eV": [0.0, 0.0, 0.0, 0.0, 0.0, 0.0, -0.03, -0.09, -0.07, -0.15, -0.13, -0.14]}, "why_null": ["For r²SCAN's segregation energy from SiO₂, HSE06's segregation energy from SiO₂, r²SCAN's partition energy, HSE06's partition energy and the lower density's energy from SiO₂: inside SiO₂ the dopant trades charge with Si, so that its energy there is largely that of charging the slab, and depends on its depth."], "structures": {"about": "Cartesian positions in Å, both relaxed in r²SCAN. The doped one has the lowest site at the interface, and began from PET-MAD's relaxed structure. Atoms count from 1.", "cell": [[7.6995, 0.0, 0.0], [0.0, 7.6995, 0.0], [0.0, 0.0, 58.105]], "boundary_z": 36.54, "held_atoms": [81, 82, 83, 84, 85, 86, 87, 88, 89, 90, 91, 92, 93, 94, 95, 96, 98, 99, 109, 112, 116, 117, 118, 119, 120, 128, 148, 150, 154, 157], "clean": ["Si 3.830 1.263 35.809", "Si 3.922 6.500 35.862", "Si 7.615 1.590 35.903", "Si 0.097 6.150 36.073", "Si 5.727 1.867 34.569", "Si 5.851 5.806 34.713", "Si 1.895 1.874 34.628", "Si 1.983 5.842 34.683", "Si 5.769 3.874 33.346", "Si 5.833 7.651 33.209", "Si 1.900 7.689 33.209", "Si 1.948 3.868 33.367", "Si 3.854 3.864 31.965", "Si 3.865 7.675 31.903", "Si 0.016 7.686 31.830", "Si 0.014 3.861 31.989", "Si 3.871 1.935 30.589", "Si 3.849 5.754 30.554", "Si 0.018 1.961 30.566", "Si 0.008 5.734 30.543", "Si 5.786 1.942 29.212", "Si 5.777 5.752 29.196", "Si 1.948 1.938 29.214", "Si 1.933 5.751 29.187", "Si 5.779 3.843 27.824", "Si 5.786 0.001 27.861", "Si 1.934 0.001 27.857", "Si 1.942 3.838 27.823", "Si 3.860 3.843 26.462", "Si 3.860 0.000 26.494", "Si 0.009 0.000 26.492", "Si 0.010 3.842 26.474", "Si 3.859 1.914 25.115", "Si 3.860 5.779 25.120", "Si 0.007 1.916 25.118", "Si 0.010 5.775 25.125", "Si 5.783 1.917 23.755", "Si 5.785 5.775 23.761", "Si 1.932 1.917 23.757", "Si 1.933 5.776 23.761", "Si 5.782 3.848 22.401", "Si 5.784 7.695 22.393", "Si 1.931 7.696 22.394", "Si 1.932 3.848 22.402", "Si 3.857 3.848 21.040", "Si 3.857 7.696 21.035", "Si 0.007 7.696 21.033", "Si 0.007 3.848 21.040", "Si 3.856 1.923 19.677", "Si 3.856 5.771 19.675", "Si 0.006 1.924 19.676", "Si 0.006 5.770 19.675", "Si 5.780 1.924 18.315", "Si 5.780 5.772 18.315", "Si 1.931 1.924 18.315", "Si 1.931 5.772 18.314", "Si 5.779 3.848 16.953", "Si 5.779 7.698 16.955", "Si 1.930 7.698 16.955", "Si 1.930 3.848 16.953", "Si 3.854 3.848 15.593", "Si 3.854 7.698 15.594", "Si 0.004 7.698 15.594", "Si 0.004 3.848 15.593", "Si 3.853 1.923 14.232", "Si 3.853 5.774 14.233", "Si 0.003 1.923 14.233", "Si 0.003 5.774 14.233", "Si 5.778 1.924 12.872", "Si 5.778 5.774 12.872", "Si 1.928 1.924 12.872", "Si 1.928 5.774 12.872", "Si 5.777 3.849 11.512", "Si 5.777 7.699 11.512", "Si 1.927 7.699 11.512", "Si 1.927 3.849 11.512", "Si 3.851 3.850 10.153", "Si 3.851 7.699 10.153", "Si 0.002 7.699 10.153", "Si 0.002 3.850 10.153", "Si 3.850 1.925 8.796", "Si 3.850 5.775 8.796", "Si 0.000 1.925 8.796", "Si 0.000 5.775 8.796", "Si 5.775 1.925 7.435", "Si 5.775 5.775 7.435", "Si 1.925 1.925 7.435", "Si 1.925 5.775 7.435", "H 5.775 0.771 6.500", "H 5.775 3.079 6.500", "H 5.775 6.929 6.500", "H 5.775 4.621 6.500", "H 1.925 3.079 6.500", "H 1.925 0.771 6.500", "H 1.925 4.621 6.500", "H 1.925 6.929 6.500", "Si 1.109 3.950 45.165", "Si 5.437 2.076 50.558", "Si 6.949 4.697 50.034", "Si 6.083 6.039 40.873", "Si 1.454 1.525 43.105", "Si 0.910 3.079 47.998", "Si 0.794 5.236 39.064", "Si 4.507 4.910 42.997", "Si 0.337 2.248 38.774", "Si 6.511 1.343 41.305", "Si 6.026 1.675 47.496", "Si 2.618 6.668 44.415", "Si 4.145 6.074 49.707", "Si 3.233 1.539 38.738", "Si 3.758 6.263 38.941", "Si 2.687 3.305 50.398", "Si 4.495 6.831 46.813", "Si 5.667 4.126 45.659", "Si 3.756 2.657 41.415", "H 1.689 3.427 51.462", "H 5.934 0.977 51.385", "H 3.866 7.063 50.750", "H 0.195 5.395 50.906", "O 5.722 5.689 49.702", "O 1.626 0.108 43.859", "O 2.267 5.815 39.336", "O 0.057 1.557 42.300", "O 5.256 5.469 46.432", "O 1.645 3.619 46.664", "O 5.381 2.872 46.626", "O 0.824 3.659 39.358", "O 6.391 3.371 50.792", "O 7.639 1.843 47.582", "O 3.809 6.324 43.363", "O 2.680 1.639 42.053", "O 7.213 4.153 45.229", "O 4.766 4.022 44.323", "O 5.286 2.279 41.771", "O 5.909 5.144 42.211", "O 3.597 2.680 39.808", "O 7.659 0.040 36.420", "O 3.922 0.153 39.166", "O 1.478 2.738 44.167", "O 6.929 1.640 39.766", "O 3.807 1.986 37.297", "O 3.997 5.891 37.389", "O 3.793 6.695 48.260", "O 3.478 4.116 42.036", "O 7.508 5.894 40.150", "O 7.686 4.257 48.649", "O 0.274 5.459 37.543", "O 3.237 4.766 49.974", "O 4.905 5.593 39.848", "O 2.010 2.610 49.087", "O 5.631 0.280 46.811", "O 3.315 7.191 45.774", "O 7.456 2.463 37.278", "O 3.904 2.405 50.969", "O 5.945 7.550 41.372", "O 1.779 5.318 44.667", "O 5.423 1.689 48.990", "O 1.633 1.280 38.684"], "doped": ["Si 3.653 1.184 35.774", "Si 3.798 6.438 35.821", "Si 7.374 1.378 35.877", "Si 0.267 6.061 36.410", "Si 5.523 1.841 34.520", "Si 5.451 5.825 34.322", "Si 1.676 1.752 34.634", "Si 1.825 5.748 34.687", "Si 5.536 3.793 33.210", "Si 5.586 7.719 33.025", "Si 1.696 7.597 33.187", "Si 1.725 3.766 33.366", "Si 3.596 3.777 31.882", "Si 3.604 7.658 31.785", "Si -0.163 7.649 31.756", "Si -0.176 3.802 31.923", "Si 3.613 1.895 30.457", "Si 3.639 5.697 30.492", "Si -0.159 1.917 30.480", "Si -0.178 5.687 30.481", "Si 5.586 1.896 29.147", "Si 5.583 5.703 29.140", "Si 1.727 1.910 29.075", "Si 1.739 5.712 29.107", "Si 5.600 3.801 27.756", "Si 5.605 -0.046 27.797", "Si 1.747 -0.045 27.761", "Si 1.754 3.820 27.717", "Si 3.692 3.814 26.381", "Si 3.690 -0.038 26.416", "Si -0.177 -0.041 26.409", "Si -0.177 3.816 26.383", "Si 3.704 1.881 25.039", "Si 3.707 5.748 25.037", "Si -0.155 1.883 25.040", "Si -0.159 5.745 25.033", "Si 5.630 1.889 23.674", "Si 5.628 5.750 23.668", "Si 1.780 1.888 23.683", "Si 1.780 5.748 23.683", "Si 5.647 3.820 22.318", "Si 5.648 7.672 22.307", "Si 1.798 7.670 22.316", "Si 1.798 3.820 22.326", "Si 3.726 3.824 20.959", "Si 3.726 7.676 20.953", "Si -0.119 7.675 20.953", "Si -0.119 3.825 20.961", "Si 3.745 1.903 19.595", "Si 3.745 5.750 19.597", "Si -0.102 1.904 19.596", "Si -0.102 5.750 19.597", "Si 5.678 1.907 18.237", "Si 5.677 5.755 18.238", "Si 1.827 1.907 18.234", "Si 1.828 5.755 18.235", "Si 5.696 3.832 16.876", "Si 5.696 7.682 16.878", "Si 1.846 7.682 16.876", "Si 1.846 3.833 16.874", "Si 3.777 3.837 15.515", "Si 3.777 7.686 15.517", "Si -0.073 7.686 15.516", "Si -0.073 3.837 15.515", "Si 3.796 1.913 14.156", "Si 3.796 5.763 14.156", "Si -0.054 1.913 14.156", "Si -0.055 5.763 14.155", "Si 5.727 1.917 12.796", "Si 5.727 5.767 12.795", "Si 1.877 1.917 12.796", "Si 1.877 5.767 12.796", "Si 5.745 3.843 11.436", "Si 5.745 7.693 11.436", "Si 1.895 7.693 11.436", "Si 1.895 3.843 11.437", "Si 3.826 3.849 10.078", "Si 3.826 7.698 10.078", "Si -0.024 7.698 10.078", "Si -0.024 3.849 10.078", "Si 3.850 1.925 8.721", "Si 3.850 5.775 8.721", "Si 0.000 1.925 8.721", "Si 0.000 5.775 8.721", "Si 5.775 1.925 7.360", "Si 5.775 5.775 7.360", "Si 1.925 1.925 7.360", "Si 1.925 5.775 7.360", "H 5.775 0.771 6.426", "H 5.775 3.079 6.426", "H 5.775 6.929 6.426", "H 5.775 4.621 6.426", "H 1.925 3.079 6.426", "H 1.925 0.771 6.426", "H 1.925 4.621 6.426", "H 1.925 6.929 6.426", "Si 1.195 3.970 45.198", "Si 5.437 2.076 50.558", "Si 6.949 4.697 50.034", "Si 6.469 5.977 40.784", "Si 1.529 1.555 43.179", "Si 0.923 3.102 48.004", "Si 1.262 5.231 39.156", "Si 4.621 4.957 42.935", "Si 0.455 2.277 38.714", "Si 6.708 1.414 41.319", "Si 6.049 1.670 47.498", "Si 2.702 6.666 44.398", "Si 4.145 6.074 49.707", "Si 3.271 1.438 38.758", "Si 4.060 6.180 38.924", "Si 2.687 3.305 50.398", "Si 4.576 6.796 46.827", "Si 5.743 4.115 45.649", "Si 3.852 2.565 41.416", "H 1.689 3.427 51.462", "H 5.934 0.977 51.385", "H 3.866 7.063 50.750", "H 0.195 5.395 50.906", "O 5.722 5.689 49.702", "O 1.711 0.128 43.905", "O 2.757 5.558 39.645", "O 0.073 1.622 42.502", "O 5.343 5.427 46.483", "O 1.701 3.670 46.711", "O 5.410 2.830 46.568", "O 1.171 3.713 38.646", "O 6.391 3.371 50.792", "O 7.658 1.868 47.578", "O 3.830 6.328 43.277", "O 2.671 1.667 42.043", "O 7.295 4.124 45.236", "O 4.884 4.101 44.282", "O 5.299 1.992 41.836", "O 6.013 5.298 42.181", "O 3.717 2.576 39.807", "O 7.194 -0.233 36.173", "O 4.041 0.080 39.147", "O 1.647 2.757 44.242", "O 7.170 2.198 39.982", "O 3.702 1.885 37.270", "O 4.026 5.839 37.343", "O 3.813 6.681 48.248", "O 3.694 4.065 41.969", "O 7.930 5.435 40.376", "O 7.688 4.269 48.650", "O 0.938 6.183 37.883", "O 3.237 4.766 49.974", "O 5.405 5.614 39.614", "O 2.010 2.610 49.087", "O 5.708 0.245 46.850", "O 3.452 7.159 45.735", "O 7.320 2.066 37.353", "O 3.904 2.405 50.969", "O 6.558 7.561 40.968", "O 1.843 5.337 44.678", "O 5.423 1.689 48.990", "O 1.663 1.195 38.831", "F -0.799 4.878 36.572"]}, "notes_on_the_results": {"warnings": ["In r²SCAN the segregation energy from Si changes by +0.25 eV at the lower density, so the main value isn't a lone dopant's.", "1 of the relaxed structures had rearranged the cell in a way that also lowers the clean one, and was set aside. So the clean structure isn't the lowest of its composition."]}, "run_times": ["r²SCAN relaxation in our DFT code, 65 runs (158 to 317 atoms): 87 to 1,634 s each on 16 vCPUs (AMD EPYC, Intel Xeon).", "search of the dopant's sites with the learned potential PET-MAD (158 atoms): 640 s on 16 vCPUs (Intel Xeon).", "r²SCAN single point in our DFT code, 15 runs (2 to 317 atoms): 4 to 312 s each on 16 vCPUs (AMD EPYC).", "r²SCAN single point in our DFT code, 8 runs (158 to 317 atoms): 267 to 496 s each on 32 vCPUs (AMD EPYC).", "HSE06 single point in our DFT code, 6 runs (2 to 159 atoms): 7 to 267 s each on 16 vCPUs (AMD EPYC).", "HSE06 single point in our DFT code, 4 runs (158 to 159 atoms): 260 to 381 s each on 32 vCPUs (AMD EPYC).", "run in our DFT code that needed a larger machine (159 atoms): 647 s on 16 vCPUs (AMD EPYC).", "r²SCAN relaxation in our DFT code (317 atoms): 500 s on 32 vCPUs (AMD EPYC).", "r²SCAN band edges of a bulk crystal in our DFT code, 2 runs (2 atoms): 4 to 5 s each on 16 vCPUs (AMD EPYC).", "HSE06 band edges of a bulk crystal in our DFT code (2 atoms): 6 s on 16 vCPUs (AMD EPYC)."]}